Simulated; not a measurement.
{"formula": "Sr4Ca4Mg", "space_group": "I4/mmm", "property": "orbital make-up of the electronic states", "method": {"name": "r²SCAN, with Löwdin's projections of the states", "program": "our DFT code", "known_error": "In our tests on 61 crystals, our DFT code and VASP agreed within 0.05 eV on a centre and 1 point on a share nine times in ten, but another choice of orbitals often changes a share by 10 to 60% of itself, and typically moves a centre by 0.1 eV, or by 0.3 for an early metal's d and 0.7 for a metal's p."}, "notes": ["Our DFT code projects the states on free atoms' orbitals, made orthogonal by Löwdin's method, and our own script averages over energy, so counts and shares are approximate.", "Densities of states are of both spins, and are converged to about 5%, except beside narrow peaks and in dips. Those at the Fermi level are averaged over about 0.1 eV, so beside a steep edge they take in its tail.", "The rest of the states lies in shells that aren't named, such as most elements' outer s, or in no orbital, as between the atoms. Most metals' empty p shells aren't projected on, so their neighbours' counts and shares take in part of that weight.", "The empty d shells of Sr and Ca are projected on for the shares, and not for the counts.", "The d shells of Sr and Ca are wide enough to take in part of the neighbours' states, so their weight at the Fermi level can be too high."], "values": {"states_at_the_fermi_level_per_eV_per_atom": 1.27, "mean_states_per_eV_per_atom_in_ranges_from_the_fermi_level": {"−1.5 to 0 eV": 0.8, "−0.3 to 0 eV": 1.23, "0 to 0.3 eV": 1.04, "0 to 1.5 eV": 1.49}, "shares_at_the_fermi_level_percent": {"Sr 4d": 42, "Ca 3d": 29, "the rest": 29}, "states_at_the_fermi_level_per_eV_per_atom_of_its_element": {"Sr 4d": 1.21, "Ca 3d": 0.82}}, "structure": {"cell": {"a": 11.899, "c": 5.824}, "sites": [["Sr", "8i", 0.3178, 0, 0], ["Ca", "8h", 0.3427, 0.3427, 0], ["Mg", "2a", 0, 0, 0]], "relaxed_in": "r²SCAN", "starting_structure": "a calculated one from the Alexandria database"}, "ground_state": {"method": "r²SCAN", "program": "our DFT code", "energy_above_hull_meV_per_atom": 59, "magnetic_order": "none"}, "notes_on_the_results": {"notes": ["This analysis names no shell of its elements.", "Within 1.5 eV of the Fermi level the density of states, per eV and atom and averaged over about 0.1 eV, is highest (2.26) at +1.20 eV. Within 1.5 eV of the Fermi level it is lowest (0.50) at the lower end of that range."]}, "run_times": {"this_property": ["Our DFT code, r²SCAN single point with density of states (9 atoms, 7×7×7 k-mesh, 13×13×13 k-mesh for the density of states): 35 s on 16 vCPUs (AMD EPYC)."]}}